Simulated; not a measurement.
{"formula": "Ag12Sb4S13", "space_group": "I-43m", "property": "Bader charges", "method": {"name": "r²SCAN, with Bader's analysis of the density", "program": "our DFT code", "known_error": "In our tests on over 100 crystals, our DFT code's and VASP's mean charges of an element differed by 0.01 e in the median, and by about 0.3 e at most, in perchlorates, where our DFT code's match a calculation with all the electrons."}, "notes": ["Sites are numbered by element in the order of the structure's list, and are given only where an element's atoms differ by 0.05 e or more.", "A Bader charge is not an oxidation state: in a salt it's usually smaller, and in an alloy it also counts how the atoms share the space.", "Our own script averages the atoms' charges, and gives any maximum of the density on a bond between two like atoms of a non-metal or metalloid to those atoms.", "Electrons between the atoms, as in an electride, count as an atom's unless the density has a maximum there.", "The values leave out spin–orbit coupling."], "structure": {"cell": {"a": 11.173}, "sites": [["Ag", "12d", 0.25, 0.5, 0], ["Ag", "12e", 0.221, 0, 0], ["Sb", "8c", 0.2369, 0.2369, 0.2369], ["S", "2a", 0, 0, 0], ["S", "24g", 0.1235, 0.1235, 0.6429]], "relaxed_in": "r²SCAN", "starting_structure": "a calculated one from the Open Quantum Materials Database"}, "values": {"mean_charges_e": {"Ag": 0.43, "Sb": 1.16, "S": -0.76}, "charges_of_unlike_sites_e": {"Ag1": 0.46, "Ag2": 0.4}, "mean_basin_volumes_Å3": {"Ag": 22.0, "Sb": 26.6, "S": 25.1}}, "ground_state": {"method": "r²SCAN", "program": "our DFT code", "energy_above_hull_meV_per_atom": 36, "magnetic_order": "none"}, "notes_on_the_results": {"notes": ["The remaining notes are on the crystal's structure and ground state.", "The ground state's Fermi level lies about 0.3 eV below a gap of about 1.7 eV, with 2 holes between them for every 29 atoms."]}, "run_times": {"this_property": ["Our DFT code, r²SCAN single point with Bader charges (29 atoms, 5×5×5 k-mesh): 52 s on 16 vCPUs (Intel Xeon)."]}}